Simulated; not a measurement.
{"formula": "Rb3KAg2H6", "space_group": "P-3m1", "property": "band gap", "method": {"name": "HSE06, without phonons or spin–orbit coupling, but for the values that name the coupling", "program": "dft", "known_error": "In our tests on 80 compounds of Cu or Ag, HSE06 missed the measured gap by 0.35 eV on average, and was usually too narrow."}, "structure": {"cell": {"a": 6.498, "c": 7.563}, "sites": [["Rb", "1a", 0, 0, 0], ["Rb", "2d", "1/3", "2/3", 0.2824], ["K", "1b", 0, 0, 0.5], ["Ag", "2d", "1/3", "2/3", 0.7386], ["H", "6i", 0.1767, 0.8233, 0.7341]], "relaxed_in": "r²SCAN", "starting_structure": "a calculated one from the Alexandria database"}, "values": {"band_gap_eV": 3.21, "gap_type": "direct", "valence_top_at": "Γ", "conduction_bottom_at": "Γ", "least_direct_gap_eV": 3.21, "band_gap_with_spin_orbit_eV": 3.18}, "ground_state": {"method": "r²SCAN", "program": "dft", "energy_above_hull_meV_per_atom": 19, "band_gap_eV": 2.53, "magnetic_order": "none"}, "notes_on_the_results": {"notes": ["The gap with spin–orbit coupling is HSE06's, less the 0.03 eV that the coupling takes from the gap in r²SCAN on this structure."]}, "run_times": {"this_property": ["HSE06 single point with band energies (12 atoms, 36 k-points, bands at 3 k-points): 16 s on 16 vCPUs (Intel Xeon).", "r²SCAN+SOC single point with band energies (12 atoms, 36 k-points, with a search for the band edges over many further k-points): 19 s on 16 vCPUs (Intel Xeon).", "Together these used 9.3 vCPU-minutes.", "Of these, the runs added for a study of the band edges with spin–orbit coupling (methods run: r²SCAN+SOC) used 5.1 vCPU-minutes.", "A calculation may also rest on runs that weren't added for it."]}}